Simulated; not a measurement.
{"formula": "Nb5Si3", "space_group": "P6_3/mcm", "property": "a calculation that gave no result", "of": {"calculation": "a core-hole calculation", "settings": {"element": "Nb", "functional": "hse06"}}, "method": {"name": "a core-hole calculation in HSE06, for the crystal as relaxed in r²SCAN", "program": "dft"}, "notes": ["The remaining notes are on the crystal's structure and ground state.", "A real form can lie above another if it is made at high pressure or temperature. DFT can also misrank two forms, as r²SCAN puts rutile above anatase, and hcp Co above bcc."], "structure": {"cell": {"a": 7.557, "c": 5.25}, "sites": [["Nb", "4d", "1/3", "2/3", 0], ["Nb", "6g", 0.2506, 0, 0.25], ["Si", "6g", 0.607, 0, 0.25]], "relaxed_in": "r²SCAN", "starting_structure": "a calculated one from the Materials Project"}, "ground_state": {"method": "r²SCAN", "program": "dft", "energy_above_hull_meV_per_atom": 107, "magnetic_order": "none"}, "notes_on_the_results": {"notes": ["The DFT code gave no binding energy, since with the hole the supercell's moments or occupations changed by more than it allows for a hole.", "The remaining notes are on the crystal's structure and ground state.", "The crystal lies 107 meV per atom above another structure of this formula, a measured one (COD 1528784) in space group I4/mcm."]}, "run_times": {"this_calculation": ["HSE06 single point (16 atoms, 96 k-points): 2.6 min on 16 vCPUs (AMD EPYC).", "HSE06 ΔSCF core-level binding energy from a ground state and a spin-polarised core-hole run, with its final state rejected (64 atoms, 24 k-points): 75 min on 32 vCPUs (Intel Xeon).", "Together these used 41 vCPU-hours."]}}